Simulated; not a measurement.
{"formula": "Nb9PdAs7", "space_group": "P-6", "property": "Bader charges", "method": {"name": "r²SCAN, with Bader's analysis of the density", "program": "our DFT code", "known_error": "In our tests on over 100 crystals, our DFT code's and VASP's mean charges of an element differed by 0.01 e in the median, and by about 0.3 e at most, in perchlorates, where our DFT code's match a calculation with all the electrons."}, "notes": ["Sites are numbered by element in the order of the structure's list, and are given only where an element's atoms differ by 0.05 e or more.", "A Bader charge is not an oxidation state: in a salt it's usually smaller, and in an alloy it also counts how the atoms share the space.", "Our own script averages the atoms' charges, and gives any maximum of the density on a bond between two like atoms of a non-metal or metalloid to those atoms.", "Electrons between the atoms, as in an electride, count as an atom's unless the density has a maximum there."], "values": {"mean_charges_e": {"Nb": 0.97, "Pd": -0.57, "As": -1.16}, "charges_of_unlike_sites_e": {"Nb1": 0.99, "Nb2": 1.13, "Nb3": 0.89, "Nb4": 0.89, "Nb5": 1.04, "Nb6": 0.9, "Nb7": 1.03, "Nb8": 0.95, "Nb9": 0.89, "As1": -1.09, "As2": -0.88, "As3": -1.09, "As4": -1.24, "As5": -0.93, "As6": -1.23, "As7": -1.24, "As8": -1.23, "As9": -1.25}, "mean_basin_volumes_Å3": {"Nb": 15.2, "Pd": 16.8, "As": 19.2}}, "structure": {"cell": {"a": 16.726, "c": 3.569}, "sites": [["Nb", "3j", 0.018, 0.4681, 0], ["Nb", "3j", 0.2064, 0.6707, 0], ["Nb", "3j", 0.3624, 0.34, 0], ["Nb", "3j", 0.4056, 0.1601, 0], ["Nb", "3j", 0.5782, 0.3786, 0], ["Nb", "3k", 0.0084, 0.3124, 0.5], ["Nb", "3k", 0.046, 0.1335, 0.5], ["Nb", "3k", 0.1312, 0.7787, 0.5], ["Nb", "3k", 0.2612, 0.1716, 0.5], ["Pd", "3k", 0.18, 0.5181, 0.5], ["As", "1a", 0, 0, 0], ["As", "1d", "1/3", "2/3", 0.5], ["As", "1f", "2/3", "1/3", 0.5], ["As", "3j", 0.0433, 0.8232, 0], ["As", "3j", 0.1396, 0.4005, 0], ["As", "3j", 0.2188, 0.0396, 0], ["As", "3k", 0.0706, 0.5986, 0.5], ["As", "3k", 0.4471, 0.2918, 0.5], ["As", "3k", 0.4902, 0.1122, 0.5]], "relaxed_in": "r²SCAN", "starting_structure": "a measured one from the Crystallography Open Database"}, "ground_state": {"method": "r²SCAN", "program": "our DFT code", "energy_above_hull_meV_per_atom": 36, "magnetic_order": "none"}, "run_times": {"this_property": ["Our DFT code, r²SCAN single point with Bader charges (51 atoms, 126 k-points): 2.8 min on 16 vCPUs (AMD EPYC)."]}}